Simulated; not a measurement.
{"step": "SiH2Br2* → SiHBr2* + H*", "face": "Mo(111)", "about": "Part of a network of reactions for the thermal atomic layer deposition of Mo on itself. The slab was cut from the crystal at rev-vdW-DF2's lattice (a = 3.149 Å), and is 9.7 Å thick, with its lowest 50% of atoms held. In rev-vdW-DF2 its surface energy is 8% above that of the lowest face that was tried, (110). In rev-vdW-DF2's tests of this slab with Cl, CO and an adatom, a finer k-mesh than the energies' moved an energy of adsorption by up to 0.03 eV (1.5%), a wider cell (where the site was the same) by 0.010 eV (0.6%), and more held layers by 0.06 eV (3.7%), where the percentages are of those energies' mean size.", "method": "Plane-wave PAW DFT in our DFT code. rev-vdW-DF2 made the structures and vibrations, from starts that learned potentials proposed, and r²SCAN+rVV10, optB88-vdW and RPBE are single points on those structures. optB88-vdW is close kin to rev-vdW-DF2, so their agreement shows little, and RPBE has no dispersion, so it binds large fragments too weakly. A star marks what is adsorbed. Each fragment is alone in its cell on a clean face, where a film that grows is crowded and rough. Energies are electronic, with no zero-point energy unless they say so. The slab is Mo84, with its lowest 42 atoms held, in a cell of 1.20 nm² by 30 Å, with a dipole correction. Its k-mesh is 2×2 shifted for structures and 3×3 shifted for energies, which are extrapolated from a Gaussian smearing of 0.2 eV. Each energy had a search for lower electronic states. rev-vdW-DF2's also tested for a magnet, and the other methods have spin only where it found one. Wavenumbers are with the slab held still, so by the reduced mass the stretch of a bond to one of its atoms is too low, by up to about half where that atom is much the lighter. Reactants and products are each at their lowest found, and apart, from runs that aren't among those timed here. For a metal complex that any cycle doses, a whole silane, H2, O2, O3 and N2O, that is only among the forms in which it lands from the gas. Free molecules and solids were relaxed in rev-vdW-DF2 too, in cells and meshes of their own, and each method has one cutoff for them and the slab. Atoms count as bonded within 1.22 times the sum of their covalent radii plus 0.1 Å, and hollows of different stacking aren't told apart.", "search": "The learned potential PET-MAD began 18 scans and 40 guesses with the bonds half made, and refined the lowest, which it also tried at 24 other places. Another learned potential climbed from 32 copies of the lowest tops. DFT tried 2 of the lowest paths, and a lower one may exist. Moves between sites and conformers are taken to be faster than the step. One calculator jumped between all these structures, which is the likely cause of any warning on its trajectory's energy.", "known_errors": ["Against 15 barriers of small molecules on Ru, Rh, Ir and NiAl, derived from measurements (three are those of functionals that match molecular beams, one of them RPBE), the mean absolute error was 0.41 eV (46% of the mean size) in rev-vdW-DF2, 0.50 (55%) in r²SCAN+rVV10, 0.35 (39%) in optB88-vdW and 0.16 (18%) in RPBE. On average rev-vdW-DF2 put the 7 from the gas 0.56 eV (77%) too low, the 5 splittings on the surface 0.29 eV (31%) too low and the 3 recombinations 0.28 eV (22%) too high. In rev-vdW-DF2, 29 differences between them of over 0.2 eV (0.87 on average) were 58% off, and 86% had the right sign. So rev-vdW-DF2 missed our pass mark (0.2 eV and 25%, with differences under 50% off and 85% right in sign). RPBE met it. Trends between faces are barely tested. No measured case had a halogen, a precursor or a large ligand, or was on Mo or a silicide.", "A random 162 steps were searched again on PET-MAD alone, about three times as hard and from another seed. In rev-vdW-DF2 its top was over 0.1 eV lower (about 14% of a typical barrier) in 24, and that much higher in 11. Only 10 of the lower ones were converged saddles that lead to the products, and those were at most 0.5 eV lower.", "As a test of the program alone, VASP made r²SCAN+rVV10 single points on the same structures for 1099 steps of smaller fragments without spin. Its barriers differed from our DFT code's by a mean 0.004 eV (0.6% of their mean size), and by at most 0.03."], "outcome": "The top is a saddle that was converged on DFT's forces, with a negative curvature along its mode. DFT relaxations from its two sides gave the structures before and after it. Those could stop at 0.05 eV/Å, so either may be a shelf and no true minimum. The saddle's mode hardly changes the reacting Si–H distance, so it's mainly another motion, such as a turn, a slide or an approach to the slab.", "top_above_the_reactants_eV": {"rev-vdW-DF2": 0.02, "r²SCAN+rVV10": 0.02, "optB88-vdW": 0.03, "RPBE": 0.05, "range": "0.03 eV, of values near zero (0.01 eV without RPBE)"}, "top_above_the_free_molecule_eV": {"rev-vdW-DF2": -0.87, "r²SCAN+rVV10": -0.99, "optB88-vdW": -0.91, "RPBE": 0.1, "range": "1.09 eV, 152% of their mean size (0.12 eV without RPBE)", "signs": "differ, but only by RPBE's"}, "reaction_energy_eV": {"rev-vdW-DF2": -2.28, "r²SCAN+rVV10": -2.52, "optB88-vdW": -2.18, "RPBE": -2.23, "range": "0.34 eV, 15% of their mean size (0.34 eV without RPBE)", "signs": "agree"}, "rates": {"about": "By transition-state theory, at kT/h over the highest in free energy of the top and the two sides, with no tunnelling, diffusion or count of equivalent paths. Where two fragments meet, a constant is per site, and is to be multiplied by both coverages. The adsorbate's atoms vibrate harmonically on a rigid slab, with imaginary modes and those under 50 cm⁻¹ raised to that, which understates the entropy of what is loosely bound.", "°C": [200, 300, 400], "forward": {"rev-vdW-DF2_zero_point_change_to_the_top_eV": -0.02, "rev-vdW-DF2_prefactor_over_the_top_at_300_°C_per_s": "4.1e+12", "log10_rate_constant_per_s": {"rev-vdW-DF2": [12.6, 12.7, 12.7], "r²SCAN+rVV10": [12.6, 12.6, 12.6], "optB88-vdW": [12.5, 12.6, 12.6], "RPBE": [12.4, 12.4, 12.5], "range": [0.2, 0.3, 0.2], "range_without_RPBE": [0.1, 0.1, 0.1]}}, "backward": {"rev-vdW-DF2_zero_point_change_to_the_top_eV": 0.02, "rev-vdW-DF2_prefactor_over_the_top_at_300_°C_per_s": "1.1e+13", "log10_rate_constant_per_s": {"rev-vdW-DF2": [-11.7, -7.3, -4.3], "r²SCAN+rVV10": [-14.3, -9.5, -6.1], "optB88-vdW": [-10.7, -6.5, -3.6], "RPBE": [-11.5, -7.1, -4.1], "range": [3.6, 3.0, 2.5], "range_without_RPBE": [3.6, 3.0, 2.5]}}, "from_the_gas": {"about": "Of an ideal gas that is trapped at every collision, and then either leaves or takes this step, on 15 sites a nm².", "collisions_per_site_and_s_at_10_Pa": [5900.0, 5300.0, 4900.0], "log10_chance_per_collision": {"rev-vdW-DF2": [0.0, 0.0, 0.0], "r²SCAN+rVV10": [0.0, 0.0, 0.0], "optB88-vdW": [0.0, 0.0, 0.0], "RPBE": [-4.8, -4.5, -4.3], "range": [4.8, 4.5, 4.3], "range_without_RPBE": [0.0, 0.0, 0.0]}}}, "in_rev-vdW-DF2": {"apart": {"SiH2Br2*": "Br to 1 Mo (×2)", "SiHBr2*": "Br to 1 Mo (×2); Si to 4 Mo; H to 1 Mo", "H*": "H to 2 Mo"}, "along_the_path": {"before": {"eV_against_the_top_on_the_structures_mesh": -0.02, "parting_Si2–H4_Å": 1.51, "bonded": "Br to 1 Mo (×2)"}, "top": {"eV_against_the_top_on_the_structures_mesh": 0.0, "parting_Si2–H4_Å": 1.52, "bonded": "Br to 1 Mo (×2); H to 1 Mo"}, "after": {"eV_against_the_top_on_the_structures_mesh": -4.91, "parting_Si2–H4_Å": 3.46, "bonded": "Br to 3 Mo (×2); Si to 7 Mo; H to 1 Mo; H to 2 Mo"}}, "at_the_top": {"bonds_to_the_slab_Å": {"Br1–Mo(s)": [2.83], "H4–Mo(s)": [2.09], "Br5–Mo(s)": [2.83]}, "own_bonds_Å": {"Br1–Si2": 2.28, "Si2–H3": 1.49, "Si2–H4": 1.52, "Si2–Br5": 2.28}, "bader_charge_e": -0.17, "bader_charges_e": {"Br1": -0.65, "Si2": 2.38, "H3": -0.61, "H4": -0.65, "Br5": -0.65}, "work_function_eV": {"clean": 4.27, "with_it": 3.75}, "d_band_centre_of_the_bonded_atoms_when_clean_eV": -0.1, "largest_move_of_a_slab_atom_Å": 0.05, "wavenumbers_cm-1": "125i 20 28 44 69 78 100 269 339 375 489 638 698 1864 2139", "structure_Å": "Br1 0.00 0.00 2.83; Si2 -2.28 0.06 2.85; H3 -2.71 -0.46 4.18; H4 -2.62 -0.79 1.63; Br5 -2.96 2.23 2.78; Mo(s) 0.50 0.00 0.04; Mo(s) -3.77 -1.46 0.01; Mo(s) -2.90 2.94 0.04"}}, "notes": ["SiH2Br2* is taken as it lands from the gas, with no full bond from its Si to the slab. A form with one may be much lower, and may be the one in which it lands on another face.", "Past the top further bonds part, to give SiH* + 2 Br* + H*, so the path doesn't end at the equation's products, and any backward rate follows only from detailed balance."], "doubts": ["Some of these results are doubtful; see the notes after them."], "notes_on_the_results": {"doubts": ["On PET-MAD the molecule broke as it landed in 104 of 112 tries, so it probably also has a faster way to split than this one."]}, "run_times": ["a search for a fragment's poses with the learned potential PET-MAD (89 atoms): 990 s on 16 vCPUs (Intel Xeon).", "a search for a step's saddles with the learned potential PET-MAD (89 atoms): 1,147 s on 16 vCPUs (AMD EPYC).", "rev-vdW-DF2 search for a saddle and its ends in our DFT code, with the learned potential PET-MAD choosing the steps, 2 runs (89 atoms): 1,450 to 4,915 s each on 16 vCPUs (AMD EPYC, Intel Xeon).", "rev-vdW-DF2 relaxation of a slab in our DFT code (84 atoms): 71 s on 16 vCPUs (Intel Xeon).", "rev-vdW-DF2 single point on a slab in our DFT code, with a search for lower electronic states, 2 runs (84 atoms): 34 to 579 s each on 16 vCPUs (AMD EPYC).", "r²SCAN+rVV10 single point on a slab in our DFT code, with a search for lower electronic states, 2 runs (84 to 89 atoms): 339 to 442 s each on 16 vCPUs (AMD EPYC).", "optB88-vdW single point on a slab in our DFT code, with a search for lower electronic states, 2 runs (84 to 89 atoms): 301 to 317 s each on 16 vCPUs (Intel Xeon).", "RPBE single point on a slab in our DFT code, with a search for lower electronic states, 2 runs (84 to 89 atoms): 67 to 118 s each on 16 vCPUs (AMD EPYC, Intel Xeon).", "searches for saddles and their ends with a learned potential, and not DFT (89 atoms): 18 s on one shared H100.", "a run of our DFT code that needed more memory (89 atoms): 1,491 s on 16 vCPUs (Intel Xeon).", "rev-vdW-DF2 single point on a slab in our DFT code, with a search for lower electronic states (89 atoms): 404 s on 32 vCPUs (AMD EPYC).", "rev-vdW-DF2 force constants of an adsorbate by finite differences in our DFT code (89 atoms): 722 s on 16 vCPUs (AMD EPYC)."]}